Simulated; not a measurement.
{"formula": "Y3Pt4Al2", "space_group": "C2/m", "property": "electric field gradients and quadrupole couplings", "method": {"name": "r²SCAN", "program": "dft", "known_error": "These runs use's own PAW data, which differ from the ground state's."}, "notes": ["The gradients are for atoms at rest. Vzz is the tensor's principal value of largest size. A coupling is the size of eQVzz/h, for the isotope's tabulated quadrupole moment Q (Stone, IAEA, INDC(NDS)-0833, 2021). A site's number counts its element's sites in the structure's order.", "Spin–orbit coupling is left out, which can move the gradients at and beside Pt. In our tests it moved some heavy elements' by next to nothing, and Bi's in Bi₂Se₃ by over half."], "caution": "Some of these results are doubtful; see the notes after them.", "structure": {"cell": {"a": 10.142, "b": 4.19, "c": 8.696, "beta": 97.52}, "sites": [["Y", "2a", 0, 0, 0], ["Y", "4i", 0.3794, 0, 0.6153], ["Pt", "4i", 0.0909, 0, 0.6339], ["Pt", "4i", 0.2882, 0, 0.908], ["Al", "4i", 0.321, 0, 0.2075]], "relaxed_in": "r²SCAN", "starting_structure": "a guess, made by putting other elements into a known structure and scaling its cell"}, "values": {"sites": {"Y1": {"Vzz_1e21_V_per_m2": 8.62, "asymmetry": 0.63}, "Y2": {"Vzz_1e21_V_per_m2": -6.22, "asymmetry": 0.17}, "Pt1": {"Vzz_1e21_V_per_m2": 34.3, "asymmetry": 0.77, "Vzz_axis": "at 89° to its shortest bond (to Al)"}, "Pt2": {"Vzz_1e21_V_per_m2": 17.7, "asymmetry": 0.57, "Vzz_axis": "at 78° to its shortest bond (to Al)"}, "Al": {"Vzz_1e21_V_per_m2": 3.92, "asymmetry": 0.15, "isotope": "27Al", "quadrupole_coupling_size_MHz": 13.9, "highest_NQR_line_MHz": 4.14}}}, "ground_state": {"method": "r²SCAN", "program": "dft", "energy_above_hull_meV_per_atom": 62, "magnetic_order": "none"}, "notes_on_the_results": {"notes": ["By Löwdin's projections in the DFT code, Pt1's d orbitals hold 9.05 electrons, and dxy + dx²−y² − (dxz + dyz)/2 − dz² is −0.05, with z along the axis of Vzz; Pt2's d orbitals hold 9.04 electrons, and dxy + dx²−y² − (dxz + dyz)/2 − dz² is −0.06, with z along the axis of Vzz. These counts move charge from anions to cations, so they compare only between sites with like neighbours, and to about 0.03 electron. A positive imbalance makes Vzz more positive, but uneven p orbitals, which aren't counted, often outweigh it.", "The gradient at Pt1 and Pt2 is what is left of large parts that cancel.", "At Y1, Y2 and Al, a coarser mesh of k-points may change the gradient by up to a quarter, or by 0.04 × 10²¹ V/m² where it is small.", "We haven't compared a gradient at Pt1 and Pt2 with measurement, so the known error doesn't cover it."]}, "run_times": {"this_property": ["r²SCAN single point with electric field gradients (9 atoms, 2,240 k-points): 76 s on 16 vCPUs (Intel Xeon).", "r²SCAN single point with electric field gradients on a coarser k-mesh as a check (9 atoms, 1,080 k-points): 2.4 min on 4 vCPUs (Intel Xeon).", "r²SCAN single point (9 atoms, 480 k-points): 13 s on 16 vCPUs (AMD EPYC).", "Together these used 33 vCPU-minutes."]}}